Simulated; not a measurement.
{"formula": "YPuBr6", "space_group": "C2", "property": "band gap", "method": {"name": "HSE06, without phonons or spin–orbit coupling", "program": "dft", "known_error": "We have no test on such magnets, and in our tests on four magnetic dioxides of actinides HSE06 missed the measured gap by 0.3 eV on average."}, "notes": ["Whether the gap is direct is judged in the zone of the magnetic cell, which is twice as large as the crystal's primitive cell and folds its bands.", "Spin–orbit coupling, which is left out, splits a partly filled f shell, and may change this gap markedly.", "The remaining notes are on the crystal's structure and ground state.", "A partly filled 5f shell has several states in r²SCAN, and a calculation can end in one that is up to 0.1 eV per atom above the lowest, with another gap and another ranking of the magnetic orders.", "r²SCAN puts the filled 5f levels of plutonium too high and the empty ones too low, so the real gap may be much wider than r²SCAN's, as it was by 1.5 to 2 eV in our tests of three dioxides.", "r²SCAN+rVV10 can choose the wrong magnetic order, or give one to a crystal that really has none."], "caution": "The crystal's structure or ground state is in some doubt; see the notes after the results.", "structure": {"cell": {"a": 7.199, "b": 12.517, "c": 6.746, "beta": 110.86}, "sites": [["Y", "2a", 0, 0, 0], ["Pu", "2a", 0, 0.3324, 0], ["Br", "4c", 0.2316, 0.1614, 0.2564], ["Br", "4c", 0.2396, 0.996, 0.753], ["Br", "4c", 0.2504, 0.3413, 0.7509]], "relaxed_in": "r²SCAN+rVV10", "starting_structure": "a calculated one from the Open Quantum Materials Database"}, "values": {"band_gap_eV": 3.46, "gap_type": "indirect", "least_direct_gap_eV": 3.52, "band_gap_with_spin_orbit_eV": null}, "ground_state": {"method": "r²SCAN+rVV10", "program": "dft", "energy_above_hull_meV_per_atom": 25, "band_gap_eV": 1.07, "band_gap_with_spin_orbit_eV": 0.9, "magnetic_order": "antiferromagnetic", "kind_of_order_is_decided_in_this_method": false}, "notes_on_the_results": {"notes": ["HSE06 with spin–orbit coupling isn't set up here for magnets. The change that the coupling makes in r²SCAN+rVV10 would leave a gap of 3.28 eV, but what it does to this partly filled shell there needn't hold in HSE06.", "The remaining notes are on the crystal's structure and ground state.", "The ground state's moments on plutonium are the spins alone, without the orbital moments that spin–orbit coupling brings. The real moments on plutonium, and their order, may be quite different, or they may vanish.", "The magnetic order is undecided, since the lowest states are too close to rank with confidence.", "In its magnetic order, a distortion shifts atoms by up to 0.01 Å, which is averaged out in the structure that is given."]}, "run_times": {"this_property": ["HSE06 single point with band energies, 2 runs (16 atoms, 18 k-points, bands at 7 k-points, spin-polarised): 18 to 20 min each on 32 vCPUs (Intel Xeon).", "PBEsol+U single point, 2 runs (16 atoms, 4 k-points, spin-polarised): 17 s to 2.9 min each on 4 vCPUs (Intel Xeon).", "PBEsol+U search for the lowest filling of the orbitals (16 atoms, 4 k-points, spin-polarised, light settings): 2.2 min on 4 vCPUs (Intel Xeon).", "Together these used 20 vCPU-hours."]}}